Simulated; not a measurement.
{"formula": "Fe6Ga", "space_group": "R-3m", "property": "Bader charges", "method": {"name": "r²SCAN, with Bader's analysis of the density", "program": "our DFT code", "known_error": "In our tests on over 100 crystals, our DFT code's and VASP's mean charges of an element differed by 0.01 e in the median, and by about 0.3 e at most, in perchlorates, where our DFT code's match a calculation with all the electrons."}, "notes": ["A Bader charge is not an oxidation state: in a salt it's usually smaller, and in an alloy it also counts how the atoms share the space.", "Our own script averages the atoms' charges, and gives any maximum of the density on a bond between two like atoms of a non-metal or metalloid to those atoms.", "Electrons between the atoms, as in an electride, count as an atom's unless the density has a maximum there.", "The remaining notes are on the crystal's structure and ground state.", "r²SCAN puts the magnetic metals Cr, Fe and Co too low in energy beside many of their compounds, so one that has been made can seem unstable, most of all where that element is among its competing phases.", "r²SCAN can give a metal moments that are too large, or that the real one lacks, and can choose the wrong order."], "structure": {"cell": {"a": 4.074, "c": 17.418}, "sites": [["Fe", "6c", 0, 0, 0.1444], ["Fe", "6c", 0, 0, 0.2828], ["Fe", "6c", 0, 0, 0.4275], ["Ga", "3a", 0, 0, 0]], "relaxed_in": "r²SCAN", "starting_structure": "a calculated one from the Alexandria database"}, "values": {"mean_charges_e": {"Fe": 0.01, "Ga": -0.08}, "mean_basin_volumes_Å3": {"Fe": 11.7, "Ga": 13.0}}, "ground_state": {"method": "r²SCAN", "program": "our DFT code", "energy_above_hull_meV_per_atom": 5, "magnetic_order": "ferromagnetic"}, "run_times": {"this_property": ["Our DFT code, r²SCAN single point with Bader charges (7 atoms, 1,323 k-points, spin-polarised): 97 s on 4 vCPUs (AMD EPYC)."]}}